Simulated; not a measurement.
{"formula": "GeB3", "space_group": "Imma", "property": "surface energy and band edges", "of": {"face": "(0 1 0)", "termination": "half a plane of Ge, with Ge at 1.25 Å beneath it as cut"}, "method": {"name": "r²SCAN on a slab, with HSE06 for the band edges that are marked so", "program": "dft", "known_error": "In our tests on ten faces, ionisation energies were on average 0.4 eV off in HSE06 and 0.8 in r²SCAN, and up to 1.1 and 1.7 too low (MgO), and seven faces' affinities 0.3 and 0.4 eV off on average, and up to 0.9 and 1.2; the surface energy is untested."}, "notes": ["The band edges given are the crystal's own.", "Broken Ge–Ge and Ge–B bonds may be left dangling, and a face that rebonds can have a far lower energy and other band edges.", "The surface stress is rough: in our test on one face of a metal, it went from 0.8 to 1.9 N/m with the mesh and the thickness.", "The cut leaves half of one plane on each side, and a face that ends in a whole plane can have very different values.", "The cut breaks 15.1 Ge–Ge (2.42 to 2.67 Å) and 7.5 Ge–B (2.08 Å) bonds per nm², for the two new faces together.", "The slab is bare and stoichiometric. A learned potential (PET-OMat) chose its cut and starting positions, from which r²SCAN relaxed it, with its middle held. A reconstruction may have been missed.", "The remaining notes are on the crystal's structure and ground state.", "The gap in r²SCAN is typically 20 to 30% too narrow, by our tests."], "caution": "Some of these results are doubtful; see the notes after them.", "values": {"surface_energy_J_per_m2": 1.86, "ionisation_energy_eV": 5.48, "electron_affinity_eV": 3.61, "ionisation_energy_hse06_eV": 5.71, "electron_affinity_hse06_eV": 3.36, "work_function_eV": 4.36, "gap_at_face_eV": 0.0, "tensile_surface_stress_averaged_over_directions_N_per_m": 2.3, "outer_atoms_move_out_from_slab_middle_A": {"Ge": -0.68}}, "structure": {"cell": {"a": 8.471, "b": 12.801, "c": 6.273}, "sites": [["Ge", "8h", 0, 0.1521, 0.0037], ["Ge", "8i", 0.2262, 0.25, 0.5595], ["B", "8h", 0, 0.0673, 0.7254], ["B", "8h", 0, 0.072, 0.2803], ["B", "16j", 0.1086, 0.1099, 0.5031], ["B", "16j", 0.1749, 0.0015, 0.3449]], "relaxed_in": "r²SCAN", "starting_structure": "a guess, made by putting other elements into another crystal's structure, and relaxing or resizing it with learned potentials", "slab": {"atoms": 96, "thickness_A": 19.2, "surface_cell": {"a": 6.27, "b": 8.47, "gamma": 90.0}}}, "ground_state": {"method": "r²SCAN", "program": "dft", "energy_above_hull_meV_per_atom": 0, "magnetic_order": "none"}, "notes_on_the_results": {"notes": ["Relaxing moves Ge atoms by up to 1.4 Å, so the values are of a face that has rearranged, and may no longer end as it was cut.", "The face has states of its own at the Fermi level. Moments or a larger reconstruction could open a gap and lower the energy.", "HSE06 was run on a mesh that is coarse for a slab with no gap, so its band edges are less sure.", "Another cut of this face, which the learned potential puts about as low or lower, wasn't calculated to the end or failed a check."]}, "run_times": {"this_property": ["The learned potential PET-OMat, first guess at the structure, which DFT may not use (32 atoms): 9 s on 4 vCPUs (AMD EPYC).", "The learned potential PET-OMat, screening and relaxations of candidate slabs, 4 runs: from 2.5 min (at most 128 atoms, 1 face) to 12 min (at most 128 atoms, 13 faces) on 16 vCPUs, summing to 26 min.", "r²SCAN single point, 12 runs: from 12 s (64 atoms, 12 k-points, cell with vacuum) to 80 s (96 atoms, 63 k-points, cell with vacuum) on 16 vCPUs (AMD EPYC), summing to 8.2 min.", "r²SCAN single point, 3 runs: from 18 s (32 atoms, 48 k-points) to 21 s (32 atoms, 4×4×4 k-mesh) on 4 vCPUs (AMD EPYC), summing to 59 s.", "r²SCAN relaxation in a fixed cell, 8 runs (cell with vacuum): from 17 s (64 atoms, 4 k-points, 8 steps) to 62 s (96 atoms, 25 k-points, 7 steps) on 16 vCPUs (AMD EPYC), summing to 4.5 min.", "r²SCAN single point with band energies, 2 runs (96 atoms, cell with vacuum): 54 s (16 k-points, bands at 13 k-points) and 83 s (63 k-points, bands at 16 k-points) on 16 vCPUs (AMD EPYC).", "r²SCAN single point with band energies, 2 runs (32 atoms, bands at 1 k-point): 14 s (32 k-points) and 15 s (36 k-points) on 4 vCPUs (AMD EPYC).", "HSE06 single point with band energies (32 atoms, 36 k-points, bands at 5 k-points): 34 s on 16 vCPUs (AMD EPYC).", "HSE06 single point, 3 runs (64 atoms, cell with vacuum): from 37 s (4 k-points) to 2.1 min (12 k-points) on 16 vCPUs (AMD EPYC), summing to 4.7 min.", "Together these used 12 vCPU-hours.", "These runs were for 4 cuts of its faces together."]}}